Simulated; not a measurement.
{"material": "InAs₀.₆₂₅P₀.₁₈₇₅Sb₀.₁₈₇₅/Hg₀.₃₁₂₅Mg₀.₆₈₇₅Se on GaSb(110)", "family": "junctions between semiconductors of different families", "design": {"substrate": "GaSb", "face": "110", "first": "InAs0.625P0.1875Sb0.1875", "second": "Hg0.3125Mg0.6875Se"}, "junction": "InAs₀.₆₂₅P₀.₁₈₇₅Sb₀.₁₈₇₅/Hg₀.₃₁₂₅Mg₀.₆₈₇₅Se on GaSb(110)", "substrate": "GaSb", "face": "110", "method": "VASP. Each layer is strained to the substrate's lattice and relaxed in r²SCAN+rVV10. Its band edges are HSE06's, plus the shift that spin–orbit coupling gives the valence edge in r²SCAN. A superlattice of the two, relaxed in r²SCAN, lines them up. An alloy's conduction edge is the centre of its lowest unfolded valley. Its valence edge comes from the centre of its cell's three top levels, split again by the standard three-band formula, with its parents' calculated splitting under this strain and the cell's own strength of spin–orbit coupling.", "check_against_measurements": {"summary": "Against 14 measured junctions between families, the barrier for holes missed by 0.38 eV on average and by up to 0.75. Ten have germanium or its tin alloy as one side, six of them from one laboratory, and all ten steps came out too large in size. Only two join a III–V to a II–VI, and both came out about 0.2 eV too small. The other two, with silicon and copper chloride, came out 0.6 eV too small, and silicon-rich layers were left out of these rules after that was seen. Ten were measured on (001), where the offset depends on the interface's make-up, and all were calculated on (110). Barriers for electrons missed by 0.34 on average, their changes were no better than predicting none, and the gaps weren't scored.", "properties": {"barrier for holes": {"bar": "missed, with values 0.38 eV off on average against a bar of 0.34, though its error in a change is 0.17 where predicting no change has 0.49", "least_change_taken_as_resolved": "0.65 eV"}}, "failed": {"barrier for electrons": "an error in a change of 0.34 eV, against a bar of 0.17 and 0.33 for predicting no change"}}, "limits": "The atoms are at rest and the interfaces abrupt. Each layer is taken as coherent and uniform, whether or not it could be grown so. This method's gaps are mostly too small, by up to about 0.3 eV in cubic III–V compounds, 0.5 in cubic II–VI ones and 0.9 in ZnO, so it can close a narrow gap that is really open. Real interfaces between families mix and dope each other, which is left out. Against the centre of the top levels in cells of 256 atoms, in r²SCAN without spin–orbit coupling, an alloy's valence edge was mostly within 0.04 eV, but up to 0.12 too low in alloys of very unlike anions, whose highest, partly localised level lay up to 0.18 above it. The small cell also mixes the valleys, so the conduction edge can lie 0.3 eV above the cell's lowest level, and is then uncertain by about 0.1.", "definition": "A barrier is the step in energy that a carrier meets in passing from the first layer into the second, as the mean of the superlattice's two interfaces. For electrons it is the second layer's conduction edge less the first's, and for holes the first layer's valence edge less the second's.", "barriers_eV": {"HSE06": {"electrons": 0.356, "holes": 1.079}, "HSE06 with spin–orbit coupling": {"electrons": 0.356, "holes": 1.148}}, "alignment_as_calculated": "of type I, with both carriers in the first layer, though its smaller barrier is near enough to zero for the method's error to change the type", "first_layer": {"material": "InAs0.625P0.1875Sb0.1875", "cell": "one special quasirandom structure of 32 atoms", "unstrained_a_by_Vegards_law_A": 6.131, "mean_strain_in_plane_percent": -0.36, "strain_along_growth_axis_percent": 0.24, "mean_tensile_stress_in_plane_GPa": -0.4, "mean_bond_lengths_A": {"In–As": 2.639, "In–P": 2.579, "In–Sb": 2.769}, "band_gap_eV": {"HSE06": 0.392, "HSE06 with spin–orbit coupling": 0.267}, "HSE06_valleys_above_conduction_edge_eV": {"Γ": [0.0], "L": [1.1, 1.1, 1.05, 1.04], "X": [1.61, 1.61, 1.56], "Δ": [1.67, 1.66, 1.59]}, "splitting_of_top_two_valence_bands_from_its_parents_under_this_strain_eV": 0.027, "small_cells_own_highest_level_above_the_valence_edge_eV": 0.001, "structure_before_relaxing": {"cell_A": [[8.639, 0.0, 0.0], [0.0, 12.218, 0.0], [0.0, 0.0, 8.689]], "symbols": ["In", "As", "In", "As", "In", "Sb", "In", "As", "In", "As", "In", "As", "In", "Sb", "In", "As", "In", "As", "In", "Sb", "In", "P", "In", "As", "In", "As", "In", "P", "In", "P", "In", "As"], "positions_A": [[0.0, 0.0, 1.086], [0.0, 1.527, 3.258], [2.16, 3.054, 3.258], [2.16, 4.582, 1.086], [0.0, 0.0, 5.431], [0.0, 1.527, 7.603], [2.16, 3.054, 7.603], [2.16, 4.582, 5.431], [0.0, 6.109, 1.086], [0.0, 7.636, 3.258], [2.16, 9.164, 3.258], [2.16, 10.691, 1.086], [0.0, 6.109, 5.431], [0.0, 7.636, 7.603], [2.16, 9.164, 7.603], [2.16, 10.691, 5.431], [4.32, 0.0, 1.086], [4.32, 1.527, 3.258], [6.48, 3.054, 3.258], [6.48, 4.582, 1.086], [4.32, 0.0, 5.431], [4.32, 1.527, 7.603], [6.48, 3.054, 7.603], [6.48, 4.582, 5.431], [4.32, 6.109, 1.086], [4.32, 7.636, 3.258], [6.48, 9.164, 3.258], [6.48, 10.691, 1.086], [4.32, 6.109, 5.431], [4.32, 7.636, 7.603], [6.48, 9.164, 7.603], [6.48, 10.691, 5.431]]}, "structure_after_relaxing": {"cell_A": [[8.639, 0.0, 0.0], [0.0, 12.218, 0.0], [0.0, 0.0, 8.692]], "symbols": ["In", "As", "In", "As", "In", "Sb", "In", "As", "In", "As", "In", "As", "In", "Sb", "In", "As", "In", "As", "In", "Sb", "In", "P", "In", "As", "In", "As", "In", "P", "In", "P", "In", "As"], "positions_A": [[-0.053, -0.123, 1.163], [0.016, 1.484, 3.265], [2.193, 3.032, 3.258], [2.228, 4.576, 1.105], [0.008, -0.111, 5.356], [0.01, 1.494, 7.601], [2.291, 3.087, 7.609], [2.209, 4.579, 5.416], [0.104, 6.102, 1.176], [0.003, 7.677, 3.277], [2.185, 9.179, 3.269], [2.199, 10.695, 1.103], [-0.004, 6.031, 5.353], [0.003, 7.67, 7.596], [2.283, 9.233, 7.595], [2.209, 10.689, 5.414], [4.357, 0.021, 1.059], [4.309, 1.474, 3.265], [6.459, 2.957, 3.345], [6.44, 4.579, 1.101], [4.309, 0.038, 5.463], [4.304, 1.485, 7.599], [6.342, 3.017, 7.511], [6.426, 4.583, 5.408], [4.244, 6.261, 1.049], [4.313, 7.666, 3.269], [6.447, 9.195, 3.216], [6.424, 10.688, 1.104], [4.319, 6.187, 5.46], [4.312, 7.682, 7.591], [6.353, 9.244, 7.653], [6.429, 10.681, 5.418]]}}, "second_layer": {"material": "Hg0.3125Mg0.6875Se", "cell": "one special quasirandom structure of 32 atoms", "unstrained_a_by_Vegards_law_A": 6.005, "mean_strain_in_plane_percent": 1.73, "strain_along_growth_axis_percent": -1.72, "mean_tensile_stress_in_plane_GPa": 1.4, "mean_bond_lengths_A": {"Hg–Se": 2.682, "Mg–Se": 2.588}, "band_gap_eV": {"HSE06": 1.826, "HSE06 with spin–orbit coupling": 1.771}, "HSE06_valleys_above_conduction_edge_eV": {"Γ": [0.0], "L": [1.61, 1.42, 1.45, 1.46], "X": [1.92, 1.92, 1.94], "Δ": [2.06, 2.06, 2.03]}, "splitting_of_top_two_valence_bands_from_its_parents_under_this_strain_eV": 0.123, "small_cells_own_highest_level_above_the_valence_edge_eV": 0.049, "structure_before_relaxing": {"cell_A": [[8.639, 0.0, 0.0], [0.0, 12.218, 0.0], [0.0, 0.0, 8.405]], "symbols": ["Hg", "Se", "Mg", "Se", "Hg", "Se", "Hg", "Se", "Mg", "Se", "Hg", "Se", "Mg", "Se", "Mg", "Se", "Hg", "Se", "Mg", "Se", "Mg", "Se", "Mg", "Se", "Mg", "Se", "Mg", "Se", "Mg", "Se", "Mg", "Se"], "positions_A": [[0.0, 0.0, 1.051], [0.0, 1.527, 3.152], [2.16, 3.054, 3.152], [2.16, 4.582, 1.051], [0.0, 0.0, 5.253], [0.0, 1.527, 7.355], [2.16, 3.054, 7.355], [2.16, 4.582, 5.253], [0.0, 6.109, 1.051], [0.0, 7.636, 3.152], [2.16, 9.164, 3.152], [2.16, 10.691, 1.051], [0.0, 6.109, 5.253], [0.0, 7.636, 7.355], [2.16, 9.164, 7.355], [2.16, 10.691, 5.253], [4.32, 0.0, 1.051], [4.32, 1.527, 3.152], [6.48, 3.054, 3.152], [6.48, 4.582, 1.051], [4.32, 0.0, 5.253], [4.32, 1.527, 7.355], [6.48, 3.054, 7.355], [6.48, 4.582, 5.253], [4.32, 6.109, 1.051], [4.32, 7.636, 3.152], [6.48, 9.164, 3.152], [6.48, 10.691, 1.051], [4.32, 6.109, 5.253], [4.32, 7.636, 7.355], [6.48, 9.164, 7.355], [6.48, 10.691, 5.253]]}, "structure_after_relaxing": {"cell_A": [[8.639, 0.0, 0.0], [0.0, 12.218, 0.0], [0.0, 0.0, 8.346]], "symbols": ["Hg", "Se", "Mg", "Se", "Hg", "Se", "Hg", "Se", "Mg", "Se", "Hg", "Se", "Mg", "Se", "Mg", "Se", "Hg", "Se", "Mg", "Se", "Mg", "Se", "Mg", "Se", "Mg", "Se", "Mg", "Se", "Mg", "Se", "Mg", "Se"], "positions_A": [[0.0, -0.016, 1.053], [-0.006, 1.665, 3.136], [2.183, 3.05, 3.128], [2.168, 4.67, 1.118], [-0.031, -0.048, 5.204], [-0.062, 1.63, 7.296], [2.177, 3.097, 7.285], [2.16, 4.69, 5.122], [-0.006, 6.087, 1.034], [-0.062, 7.592, 3.131], [2.191, 9.066, 3.156], [2.169, 10.649, 0.996], [-0.022, 6.084, 5.218], [-0.017, 7.628, 7.296], [2.137, 9.082, 7.295], [2.21, 10.699, 5.287], [4.347, -0.009, 1.052], [4.329, 1.601, 3.202], [6.459, 3.087, 3.129], [6.475, 4.618, 1.043], [4.323, -0.022, 5.21], [4.386, 1.569, 7.236], [6.456, 3.11, 7.302], [6.471, 4.621, 5.215], [4.328, 6.09, 1.036], [4.43, 7.585, 3.129], [6.505, 9.136, 3.144], [6.492, 10.595, 1.038], [4.328, 6.092, 5.222], [4.301, 7.628, 7.302], [6.458, 9.087, 7.295], [6.398, 10.639, 5.225]]}}, "superlattice_before_relaxing": {"cell_A": [[8.639, 0.0, 0.0], [0.0, 12.218, 0.0], [0.0, 0.0, 34.075]], "symbols": ["In", "As", "In", "As", "In", "Sb", "In", "As", "In", "As", "In", "As", "In", "Sb", "In", "As", "In", "As", "In", "Sb", "In", "P", "In", "As", "In", "As", "In", "P", "In", "P", "In", "As", "In", "As", "In", "As", "In", "Sb", "In", "As", "In", "As", "In", "As", "In", "Sb", "In", "As", "In", "As", "In", "Sb", "In", "P", "In", "As", "In", "As", "In", "P", "In", "P", "In", "As", "Hg", "Se", "Mg", "Se", "Hg", "Se", "Hg", "Se", "Mg", "Se", "Hg", "Se", "Mg", "Se", "Mg", "Se", "Hg", "Se", "Mg", "Se", "Mg", "Se", "Mg", "Se", "Mg", "Se", "Mg", "Se", "Mg", "Se", "Mg", "Se", "Hg", "Se", "Mg", "Se", "Hg", "Se", "Hg", "Se", "Mg", "Se", "Hg", "Se", "Mg", "Se", "Mg", "Se", "Hg", "Se", "Mg", "Se", "Mg", "Se", "Mg", "Se", "Mg", "Se", "Mg", "Se", "Mg", "Se", "Mg", "Se"], "positions_A": [[8.586, 12.095, 1.163], [0.016, 1.484, 3.265], [2.193, 3.032, 3.258], [2.228, 4.576, 1.105], [0.008, 12.107, 5.356], [0.01, 1.494, 7.601], [2.291, 3.087, 7.609], [2.209, 4.579, 5.416], [0.104, 6.102, 1.176], [0.003, 7.677, 3.277], [2.185, 9.179, 3.269], [2.199, 10.695, 1.103], [8.635, 6.031, 5.353], [0.003, 7.67, 7.596], [2.283, 9.233, 7.595], [2.209, 10.689, 5.414], [4.357, 0.021, 1.059], [4.309, 1.474, 3.265], [6.459, 2.957, 3.345], [6.44, 4.579, 1.101], [4.309, 0.038, 5.463], [4.304, 1.485, 7.599], [6.342, 3.017, 7.511], [6.426, 4.583, 5.408], [4.244, 6.261, 1.049], [4.313, 7.666, 3.269], [6.447, 9.195, 3.216], [6.424, 10.688, 1.104], [4.319, 6.187, 5.46], [4.312, 7.682, 7.591], [6.353, 9.244, 7.653], [6.429, 10.681, 5.418], [8.586, 12.095, 9.855], [0.016, 1.484, 11.957], [2.193, 3.032, 11.95], [2.228, 4.576, 9.797], [0.008, 12.107, 14.047], [0.01, 1.494, 16.293], [2.291, 3.087, 16.3], [2.209, 4.579, 14.107], [0.104, 6.102, 9.868], [0.003, 7.677, 11.969], [2.185, 9.179, 11.961], [2.199, 10.695, 9.795], [8.635, 6.031, 14.045], [0.003, 7.67, 16.287], [2.283, 9.233, 16.287], [2.209, 10.689, 14.106], [4.357, 0.021, 9.75], [4.309, 1.474, 11.957], [6.459, 2.957, 12.037], [6.44, 4.579, 9.793], [4.309, 0.038, 14.155], [4.304, 1.485, 16.291], [6.342, 3.017, 16.202], [6.426, 4.583, 14.1], [4.244, 6.261, 9.741], [4.313, 7.666, 11.96], [6.447, 9.195, 11.908], [6.424, 10.688, 9.796], [4.319, 6.187, 14.152], [4.312, 7.682, 16.283], [6.353, 9.244, 16.344], [6.429, 10.681, 14.11], [0.0, 12.202, 18.437], [8.633, 1.665, 20.519], [2.183, 3.05, 20.512], [2.168, 4.67, 18.501], [8.608, 12.17, 22.588], [8.578, 1.63, 24.68], [2.177, 3.097, 24.668], [2.16, 4.69, 22.505], [8.633, 6.087, 18.418], [8.577, 7.592, 20.515], [2.191, 9.066, 20.54], [2.169, 10.649, 18.38], [8.618, 6.084, 22.602], [8.622, 7.628, 24.68], [2.137, 9.082, 24.678], [2.21, 10.699, 22.671], [4.347, 12.209, 18.435], [4.329, 1.601, 20.585], [6.459, 3.087, 20.512], [6.475, 4.618, 18.426], [4.323, 12.196, 22.593], [4.386, 1.569, 24.62], [6.456, 3.11, 24.686], [6.471, 4.621, 22.599], [4.328, 6.09, 18.42], [4.43, 7.585, 20.513], [6.505, 9.136, 20.527], [6.492, 10.595, 18.422], [4.328, 6.092, 22.605], [4.301, 7.628, 24.686], [6.458, 9.087, 24.678], [6.398, 10.639, 22.609], [0.0, 12.202, 26.783], [8.633, 1.665, 28.865], [2.183, 3.05, 28.858], [2.168, 4.67, 26.847], [8.608, 12.17, 30.934], [8.578, 1.63, 33.026], [2.177, 3.097, 33.014], [2.16, 4.69, 30.851], [8.633, 6.087, 26.763], [8.577, 7.592, 28.861], [2.191, 9.066, 28.886], [2.169, 10.649, 26.726], [8.618, 6.084, 30.947], [8.622, 7.628, 33.026], [2.137, 9.082, 33.024], [2.21, 10.699, 31.016], [4.347, 12.209, 26.781], [4.329, 1.601, 28.931], [6.459, 3.087, 28.858], [6.475, 4.618, 26.772], [4.323, 12.196, 30.939], [4.386, 1.569, 32.965], [6.456, 3.11, 33.032], [6.471, 4.621, 30.945], [4.328, 6.09, 26.765], [4.43, 7.585, 28.859], [6.505, 9.136, 28.873], [6.492, 10.595, 26.768], [4.328, 6.092, 30.951], [4.301, 7.628, 33.032], [6.458, 9.087, 33.024], [6.398, 10.639, 30.955]]}, "superlattice_after_relaxing": {"cell_A": [[8.639, 0.0, 0.0], [0.0, 12.218, 0.0], [0.0, 0.0, 34.075]], "symbols": ["In", "As", "In", "As", "In", "Sb", "In", "As", "In", "As", "In", "As", "In", "Sb", "In", "As", "In", "As", "In", "Sb", "In", "P", "In", "As", "In", "As", "In", "P", "In", "P", "In", "As", "In", "As", "In", "As", "In", "Sb", "In", "As", "In", "As", "In", "As", "In", "Sb", "In", "As", "In", "As", "In", "Sb", "In", "P", "In", "As", "In", "As", "In", "P", "In", "P", "In", "As", "Hg", "Se", "Mg", "Se", "Hg", "Se", "Hg", "Se", "Mg", "Se", "Hg", "Se", "Mg", "Se", "Mg", "Se", "Hg", "Se", "Mg", "Se", "Mg", "Se", "Mg", "Se", "Mg", "Se", "Mg", "Se", "Mg", "Se", "Mg", "Se", "Hg", "Se", "Mg", "Se", "Hg", "Se", "Hg", "Se", "Mg", "Se", "Hg", "Se", "Mg", "Se", "Mg", "Se", "Hg", "Se", "Mg", "Se", "Mg", "Se", "Mg", "Se", "Mg", "Se", "Mg", "Se", "Mg", "Se", "Mg", "Se"], "positions_A": [[8.597, 12.163, 1.166], [0.0, 1.576, 3.242], [2.172, 3.102, 3.287], [2.152, 4.726, 1.205], [0.014, 12.187, 5.329], [0.011, 1.592, 7.568], [2.288, 3.188, 7.613], [2.22, 4.672, 5.425], [0.007, 6.235, 1.153], [-0.004, 7.776, 3.267], [2.171, 9.289, 3.231], [2.145, 10.693, 1.017], [8.633, 6.099, 5.328], [0.002, 7.751, 7.57], [2.28, 9.322, 7.588], [2.221, 10.774, 5.401], [4.356, -0.095, 1.166], [4.318, 1.573, 3.225], [6.467, 3.093, 3.279], [6.494, 4.531, 0.912], [4.307, 0.157, 5.439], [4.302, 1.589, 7.584], [6.342, 3.118, 7.501], [6.414, 4.67, 5.385], [4.317, 6.189, 1.196], [4.325, 7.782, 3.274], [6.469, 9.317, 3.223], [6.488, 10.701, 1.069], [4.321, 6.296, 5.458], [4.314, 7.776, 7.591], [6.356, 9.335, 7.642], [6.422, 10.787, 5.426], [8.585, 12.195, 9.823], [0.016, 1.562, 11.94], [2.188, 3.113, 11.934], [2.228, 4.674, 9.797], [0.007, 12.2, 14.043], [-0.001, 1.605, 16.284], [2.267, 3.179, 16.18], [2.194, 4.714, 14.045], [0.104, 6.201, 9.863], [0.007, 7.796, 11.952], [2.186, 9.301, 11.964], [2.198, 10.796, 9.783], [8.639, 6.202, 14.062], [-0.0, 7.588, 16.454], [2.275, 9.148, 16.247], [2.203, 10.76, 14.161], [4.358, 0.117, 9.72], [4.309, 1.557, 11.936], [6.462, 3.041, 12.062], [6.445, 4.663, 9.807], [4.316, 0.111, 14.127], [4.325, 1.678, 16.179], [6.376, 3.184, 16.223], [6.445, 4.715, 14.101], [4.251, 6.353, 9.735], [4.311, 7.778, 11.937], [6.449, 9.301, 11.883], [6.426, 10.788, 9.775], [4.32, 6.296, 14.121], [4.324, 7.64, 16.302], [6.369, 9.157, 16.216], [6.44, 10.758, 14.106], [-0.022, 12.119, 18.378], [8.637, 1.573, 20.554], [2.193, 2.937, 20.552], [2.241, 4.555, 18.484], [8.61, 12.079, 22.612], [8.582, 1.53, 24.715], [2.178, 3.005, 24.676], [2.16, 4.617, 22.513], [8.641, 5.878, 18.623], [8.564, 7.515, 20.599], [2.197, 8.972, 20.532], [2.255, 10.649, 18.446], [8.621, 6.007, 22.678], [8.633, 7.553, 24.732], [2.159, 8.986, 24.681], [2.209, 10.597, 22.68], [4.323, 12.445, 18.179], [4.319, 1.496, 20.605], [6.446, 2.938, 20.583], [6.403, 4.546, 18.519], [4.32, 12.088, 22.59], [4.389, 1.47, 24.618], [6.466, 3.002, 24.681], [6.485, 4.534, 22.616], [4.326, 6.135, 18.364], [4.427, 7.483, 20.534], [6.472, 9.051, 20.514], [6.368, 10.608, 18.463], [4.345, 5.996, 22.63], [4.321, 7.54, 24.698], [6.474, 9.009, 24.684], [6.399, 10.54, 22.61], [-0.007, 12.097, 26.819], [8.632, 1.585, 28.89], [2.172, 2.987, 28.884], [2.166, 4.589, 26.858], [8.625, 12.052, 30.935], [8.64, 1.481, 33.061], [2.185, 3.173, 33.25], [2.167, 4.585, 30.907], [8.623, 5.992, 26.788], [8.548, 7.478, 28.892], [2.176, 8.915, 28.85], [2.167, 10.547, 26.728], [8.631, 5.975, 30.98], [8.631, 7.676, 32.967], [2.162, 9.109, 33.027], [2.222, 10.599, 30.947], [4.34, 12.12, 26.792], [4.324, 1.538, 28.935], [6.464, 3.0, 28.81], [6.473, 4.528, 26.744], [4.301, 12.113, 30.915], [4.317, 1.405, 33.006], [6.457, 2.818, 32.814], [6.476, 4.519, 30.894], [4.336, 6.0, 26.769], [4.427, 7.461, 28.886], [6.481, 9.028, 28.897], [6.481, 10.491, 26.793], [4.331, 5.988, 30.995], [4.32, 7.654, 33.013], [6.468, 9.166, 33.109], [6.381, 10.571, 30.947]]}, "run_times": ["r²SCAN+rVV10 relaxation of a strained layer in VASP, 2 runs (32 atoms): 2,905 to 3,333 s each on 16 vCPUs (AMD EPYC).", "r²SCAN and HSE06 levels of a strained layer in VASP, 2 runs (32 atoms): 1,904 to 3,129 s each on 16 vCPUs (AMD EPYC).", "r²SCAN levels of a strained layer, without and with spin–orbit coupling, in VASP, 2 runs (32 atoms): 745 to 1,281 s each on 16 vCPUs (AMD EPYC).", "r²SCAN relaxation of the superlattice in VASP (128 atoms): 4,647 s on 60 vCPUs (Intel Xeon)."]}